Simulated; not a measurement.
{"formula": "K3LiMn2Cl9", "space_group": "P-3m1", "property": "Bader charges", "method": {"name": "r²SCAN+U (U = 1.7 eV on Mn), with Bader's analysis of the density", "program": "our DFT code", "known_error": "In our tests on over 100 crystals, our DFT code's and VASP's mean charges of an element differed by 0.01 e in the median, and by about 0.3 e at most, in perchlorates, where our DFT code's match a calculation with all the electrons."}, "notes": ["A Bader charge is not an oxidation state: in a salt it's usually smaller, and in an alloy it also counts how the atoms share the space.", "Our own script averages the atoms' charges, and gives any maximum of the density on a bond between two like atoms of a non-metal or metalloid to those atoms.", "Electrons between the atoms, as in an electride, count as an atom's unless the density has a maximum there.", "The remaining notes are on the crystal's structure and ground state.", "r²SCAN+U can choose the wrong magnetic order, or give one to a crystal that really has none."], "caution": "The crystal's structure or ground state is in some doubt; see the notes after the results.", "structure": {"cell": {"a": 6.983, "c": 8.607}, "sites": [["K", "1a", 0, 0, 0], ["K", "2d", "1/3", "2/3", 0.3492], ["Li", "1b", 0, 0, 0.5], ["Mn", "2d", "1/3", "2/3", 0.827], ["Cl", "3e", 0.5, 0, 0], ["Cl", "6i", 0.1679, 0.8321, 0.6731]], "relaxed_in": "r²SCAN+U (U = 1.7 eV on Mn)", "starting_structure": "a calculated one from the Alexandria database"}, "values": {"mean_charges_e": {"K": 0.89, "Li": 0.91, "Mn": 1.54, "Cl": -0.74}, "mean_basin_volumes_Å3": {"K": 22.2, "Li": 3.6, "Mn": 10.1, "Cl": 30.3}}, "ground_state": {"method": "r²SCAN+U", "program": "our DFT code", "energy_above_hull_meV_per_atom": 18, "magnetic_order": "ferromagnetic"}, "notes_on_the_results": {"notes": ["The remaining notes are on the crystal's structure and ground state.", "The ground state's Fermi level lies about 0.3 eV below a gap of about 3.1 eV, with 1 hole between them for every 15 atoms.", "The crystal comes out as a metal with its U, which suits insulators: a U favours moments, and an order of charges or orbitals that would open a gap can be missed."]}, "run_times": {"this_property": ["Our DFT code, r²SCAN+U single point with Bader charges (15 atoms, 288 k-points, spin-polarised): 60 s on 16 vCPUs (Intel Xeon)."]}}